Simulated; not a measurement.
{"formula": "Na2FeO4", "space_group": "Cmcm", "property": "Bader charges", "method": {"name": "r²SCAN+U (U = 2.5 eV on Fe), with Bader's analysis of the density", "program": "our DFT code", "known_error": "In our tests on over 100 crystals, our DFT code's and VASP's mean charges of an element differed by 0.01 e in the median, and by about 0.3 e at most, in perchlorates, where our DFT code's match a calculation with all the electrons."}, "notes": ["Sites are numbered by element in the order of the structure's list, and are given only where an element's atoms differ by 0.05 e or more.", "A Bader charge is not an oxidation state: in a salt it's usually smaller, and in an alloy it also counts how the atoms share the space.", "Our own script averages the atoms' charges, and gives any maximum of the density on a bond between two like atoms of a non-metal or metalloid to those atoms.", "The remaining notes are on the crystal's structure and ground state.", "In our tests on oxides, the gap in r²SCAN with a U missed measured ones by 0.5 eV on average, and was about as often too wide as too narrow.", "r²SCAN+U can choose the wrong magnetic order, or give one to a crystal that really has none."], "values": {"mean_charges_e": {"Na": 0.9, "Fe": 1.88, "O": -0.92}, "charges_of_unlike_sites_e": {"O1": -0.89, "O2": -0.95}, "mean_basin_volumes_Å3": {"Na": 8.6, "Fe": 7.6, "O": 17.2}}, "structure": {"cell": {"a": 5.76, "b": 9.134, "c": 7.121}, "sites": [["Na", "4a", 0, 0, 0], ["Na", "4c", 0, 0.315, 0.25], ["Fe", "4c", 0, 0.6465, 0.25], ["O", "8f", 0, 0.2498, 0.564], ["O", "8g", 0.2325, 0.5408, 0.25]], "relaxed_in": "r²SCAN+U (U = 2.5 eV on Fe)", "starting_structure": "a calculated one from the Materials Project"}, "ground_state": {"method": "r²SCAN+U", "program": "our DFT code", "energy_above_hull_meV_per_atom": 127, "magnetic_order": "antiferromagnetic"}, "run_times": {"this_property": ["Our DFT code, r²SCAN+U single point with Bader charges (14 atoms, 192 k-points, spin-polarised): 30 s on 16 vCPUs (AMD EPYC)."]}}